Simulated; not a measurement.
{"formula": "Na2Mg2RuH8", "space_group": "Pbam", "property": "lattice thermal conductivity", "of": {"temperature_K": 600}, "method": {"name": "the phonons' Boltzmann equation with three-phonon, four-phonon and isotope scattering, and wave-like tunnelling between branches, on forces from r²SCAN", "program": "The DFT code, phono3py 4.13 and FourPhonon 1.3, with our own scripts for the force constants", "known_error": "In our tests near 300 K, some in PBEsol, crystals that were too anharmonic for this method or had imaginary modes came out at 0.3 to 4 times the measured value."}, "notes": ["The crystal is taken as perfectly ordered, and any mixing of its elements on one kind of site, as in a solid solution, would usually lower the conductivity, and greatly if their masses differ widely.", "Wavevectors q are in the reciprocal axes of the conventional cell.", "The remaining notes are on the crystal's structure and ground state.", "The gap in r²SCAN is typically 20 to 30% too narrow, by our tests."], "caution": "Some of these results are doubtful; see the notes after them.", "values": {"conductivity_W_per_m_K": null}, "structure": {"cell": {"a": 5.337, "b": 11.005, "c": 4.619}, "sites": [["Na", "4g", 0.0016, 0.3595, 0], ["Mg", "4h", 0.041, 0.868, 0.5], ["Ru", "2a", 0, 0, 0], ["H", "4g", 0.0394, 0.847, 0], ["H", "4h", 0.1434, 0.2808, 0.5], ["H", "8i", 0.2264, 0.0137, 0.2528]], "relaxed_in": "r²SCAN", "starting_structure": "a calculated one from the Materials Cloud three-dimensional crystals database, as copied in the data set Massive Atomic Diversity"}, "ground_state": {"method": "r²SCAN", "program": "dft", "energy_above_hull_meV_per_atom": 0, "magnetic_order": "none"}, "notes_on_the_results": {"notes": ["The conductivity isn't settled, since the calculation gives its phonons a mean width of 23.5% of their frequencies, counting none as over 100%, which is too wide for the method, whose limit is 8%. That width may be the method's error, since the crystal has stiff bonds, with phonons up to 1925 cm⁻¹, and where such bonds swing, as in a molecular ion, this method can overstate four-phonon scattering. Without four-phonon scattering, whose calculated rates are unsure once they are so high, the mean width would be 7.9%. The fitted force constants give no imaginary phonon.", "The solution itself came to 1.95 W/(m K), as a mean over directions. That and the figures below may be far off, and count as no values. In our tests, crystals that were too anharmonic mostly came out at 0.4 to 0.9 times their measured conductivities, but CuI at 4 times. The force constants were fitted to the forces in 54 randomly displaced supercells, with Born charges found by perturbation theory with r²SCAN.", "By direction, the solution came to 2.28 W/(m K) along a, 1.60 along b and 1.96 along c.", "The heat capacity is 3.03 MJ/(m³ K). In displacements as large as classical thermal motion's, the cubic forces are 27% of the harmonic ones. The strongest bonds set that figure, which says little of a loosely held atom. Over all the modes, most of which carry little heat, the phonons' widths are on average 23.5% of their frequencies, and would be 7.9% without four-phonon scattering. Four-phonon collisions make 27% of the scattering of those that carry the heat.", "Half of the heat is carried by phonons below 62 cm⁻¹, and nine tenths below 246, in a spectrum that reaches 1925 and whose widest gap runs from 979 to 1282. Half is carried by free paths of over 9.9 nm, in modes that hold 0.58% of the heat capacity. Half is carried by phonons that are faster than 3.1 km/s, and half by those that live longer than 3.4 ps. These medians follow whichever modes still carry the heat, so more scattering can raise them.", "By frequency, in steps of 100 cm⁻¹ from zero, the shares of the heat are 73, 14, 5, 1, 0 and 3%, with 4% above 600. By branch, counted from the lowest at each wavevector, the first 6 carry 30, 20, 18, 2, 3 and 1%, and the other 72 together 27%.", "These are the 8 modes with the largest shares of the heat on this mesh of 243 wavevectors, each with its number of equivalent wavevectors, its frequency, speed and lifetime, and their joint share: branch 3 at q = (1/9, 0, 0), ×2, 37 cm⁻¹, 5.2 km/s, 15 ps, 5.6%; branch 1 at q = (1/9, 0, 0), ×2, 22 cm⁻¹, 3.1 km/s, 37 ps, 4.9%; branch 1 at q = (0, 0, 1/9), ×2, 25 cm⁻¹, 3.1 km/s, 25 ps, 4.2%; branch 3 at q = (1/9, 0, 1/9), ×4, 62 cm⁻¹, 5.8 km/s, 3.4 ps, 3.2%; branch 1 at q = (1/9, 1/3, 0), ×4, 40 cm⁻¹, 3.2 km/s, 8.8 ps, 3.2%; branch 2 at q = (1/9, 0, 1/9), ×4, 40 cm⁻¹, 3.7 km/s, 8.0 ps, 3.0%; branch 1 at q = (1/9, 1/3, 1/9), ×8, 47 cm⁻¹, 3.1 km/s, 4.7 ps, 2.6%; branch 3 at q = (0, 0, 1/9), ×2, 55 cm⁻¹, 6.5 km/s, 3.6 ps, 2.5%. The modes nearest Γ also stand for the longer waves that the mesh misses, so their shares, and those of the lowest frequencies, depend on the mesh. The four-phonon rates are sampled at random, so the lifetime and share of a mode that is scattered mostly that way can be far off.", "It would be 35% higher without four-phonon scattering, 1% higher with one isotope of each element, and the same by relaxation times. Tunnelling between modes gives 33% of it, or 0.64 W/(m K), which is left out of the shares of the heat above. Our own correction for the longest sound waves, which phono3py's mesh samples poorly, gives 11% of the conductivity. In grains of 100 nm, whose walls scatter every phonon, it is 1.73 W/(m K), or 89% as much. That includes 0.64 W/(m K) of tunnelling, which was calculated again with the walls' scattering added to the modes' widths. Of the heat in those grains, tunnelling aside, half is carried below 69 cm⁻¹ and nine tenths below 298, and the lowest three branches carry 62%. With tunnelling, the conductivity within such a grain is 1.93 W/(m K) along a, 1.50 along b and 1.75 along c. Tunnelling isn't calculated again for the mean values without four-phonon scattering and with one isotope of each element, but is held at 0.64 W/(m K).", "By the fitted force constants, the lowest optical mode at Γ is 77 cm⁻¹, moving the atoms mostly along a, with 63% of its kinetic energy on Ru, 21% on Na and 12% on Mg; and the lowest mode of the waves that double the cell, at q = (0, 1/2, 0), is 46 cm⁻¹, moving the atoms mostly along a, with 50% of its kinetic energy on Ru, 25% on Mg and 21% on Na. A mode can be low because its atoms are heavy, so these shares needn't show which atom is held most loosely.", "At 600 K its phonons are strongly damped. Heat then also shifts their frequencies, which is left out, and can change the value by a third or more. The widths and the four-phonon share may be too high, and the conductivity too low, since the crystal has stiff bonds, with phonons up to 1925 cm⁻¹, and where such bonds swing, as in a molecular ion, this method can overstate four-phonon scattering. Hydrogen's zero-point motion is large, and its effect on the force constants is left out. In our test, r²SCAN gave LiH 1.5 times its measured conductivity, and NaH 3 times a pressed pellet's.", "A separate calculation of its harmonic spectrum, by frozen waves, found no imaginary mode at its own wavevectors."]}, "run_times": {"this_property": ["Drawing of randomly displaced supercells: 2 s on 4 vCPUs (AMD EPYC).", "r²SCAN single point, 58 runs: from 8 s (104 atoms, 8 k-points) to 28 s (78 atoms, 36 k-points) on 16 vCPUs (AMD EPYC), summing to 15 min.", "r²SCAN DFPT permittivity and Born charges with their ground state (26 atoms, 40 k-points, further k-points of its own for the field's response): 15 s on 16 vCPUs (AMD EPYC).", "phono3py and FourPhonon, phonon Boltzmann transport with three-phonon scattering and randomly sampled four-phonon processes, after a fit of force constants to given forces (26 atoms, 243 three-phonon q-points): 4.6 min on 16 vCPUs (AMD EPYC).", "Together these used 5.3 vCPU-hours."]}}